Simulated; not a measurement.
{"formula": "K2IrCl4F2", "space_group": "I4/mmm", "property": "refractive index and optical absorption", "method": {"name": "r²SCAN by independent particles, moved to HSE06's gap, without excitons, local fields, phonons or spin–orbit coupling", "program": "dft", "known_error": "We have no test on magnets, and in our tests on 54 other crystals with direct gaps over 1.2 eV, it missed the refractive index measured below the gap by 3% on average."}, "notes": ["Spin–orbit coupling, which is left out, may change the gap and this spectrum.", "The onsets share the error of HSE06's gap. In our one test on a magnet of a 4d or 5d metal HSE06's gap was about 2 eV wider than the measured one, and in 44 magnetic insulators of 3d metals it missed by 0.7 eV on average.", "The remaining notes are on the crystal's structure and ground state.", "The magnetic orders were compared without spin–orbit coupling, which is strong on Ir, and can change which is lowest.", "r²SCAN can choose the wrong magnetic order, or give one to a crystal that really has none."], "caution": "Some of these results are doubtful; see the notes after them.", "structure": {"cell": {"a": 6.887, "c": 8.876}, "sites": [["K", "4d", 0, 0.5, 0.25], ["Ir", "2a", 0, 0, 0], ["Cl", "8h", 0.2395, 0.2395, 0], ["F", "4e", 0, 0, 0.2178]], "relaxed_in": "r²SCAN", "starting_structure": "a calculated one, made by putting other elements into a structure from the Materials Project or the Crystallography Open Database and relaxing it with the learned potential PET-OMat"}, "values": {"refractive_index_at_long_wavelengths": 1.76, "electronic_permittivity": 3.11, "refractive_index_at_589_nm": 1.83, "refractive_index_at_589_nm_by_polarisation": {"across c": 1.88, "along c": 1.73}, "birefringence_at_long_wavelengths": 0.165, "birefringence_at_589_nm": 0.224, "abbe_number": null, "onset_of_direct_absorption_at_1_per_μm_eV": 2.81, "onset_above_band_gap_eV": 1.04, "onset_of_direct_absorption_at_10_per_μm_eV": 2.84, "direct_absorption_at_589_nm_per_μm": 0.45, "efficiency_of_an_ideal_solar_cell_0.5_μm_thick_by_direct_absorption_percent": 4.8}, "ground_state": {"method": "r²SCAN", "program": "dft", "energy_above_hull_meV_per_atom": 21, "magnetic_order": "antiferromagnetic"}, "notes_on_the_results": {"notes": ["Every transition is moved up by 1.40 eV, which makes the least direct gap 1.79 eV, as in HSE06. That is also its band gap, to within 0.02 eV.", "The transition across r²SCAN's least direct gap is forbidden or nearly so: its Kane energy 2|p|²/m is under 0.01 eV. No transition at that point up to 3.0 eV higher has a mean Kane energy of 1 eV.", "Direct absorption that is under 1 per μm, but can still matter in a thick piece, begins at the least direct gap of 1.79 eV.", "Some polarisation reaches 1 per μm at 2.13 eV, but from 2.95 to 3.85 eV none does, and only at 4.24 eV do they all. By axis, it is first reached at 2.16 eV across c and 2.81 eV along c. In between, the strongest absorption falls back to 0.00 per μm, at 3.04 eV.", "Up to 9 eV, the mean ε₂, smoothed by 0.1 eV, has 5 peaks, of which the lowest in energy and the most prominent are 0.73 at 2.9 eV, 1.1 at 4.4 eV, 3.0 at 6.3 eV and 2.1 at 7.7 eV.", "Light of 589 nm lies above the direct gap, so the index there is the real part of a complex one, which we haven't tested and which can change fast with the wavelength. The mean index rises by 0.0483 from 656 to 486 nm, for an Abbe number of 17.2, which doesn't count, since the crystal absorbs at or near those wavelengths.", "Sunlight (AM1.5G) offers 20.4 mA/cm² above the band gap of 1.77 eV, of which a film 500 nm thick on a mirror, with no reflection at its front, absorbs 3.6. With only the radiative loss of a perfect absorber with that gap, a film's efficiency would be 4.8%. That is as uncertain as the absorption near the edge.", "The shift exceeds the gap that it corrects, so the strength of the absorption near the edge is uncertain. Where that absorption is strong, the index is uncertain too, even at long wavelengths. In a magnet one shift for all transitions is crude, and those within an ion's own shell, which colour many such crystals, are missing. Its magnetic order, with its orbitals, has less symmetry than the given structure, and so adds to any difference between polarisations. Domains, or warmth, would average that part out. If p, d or f levels of Ir form a band edge, spin–orbit coupling mixes them, which can brighten a weak or forbidden transition, though not one that parity forbids, and can shrink the spread between polarisations.", "The order of its spins splits polarisations that the given structure makes alike, so the spread of the onsets is unsure, and the birefringence may owe something to that order.", "A weaker band lies below the main absorption, and the onset at 1 per μm may be either's.", "The remaining notes are on the crystal's structure and ground state.", "In its magnetic order, a distortion strains the crystal by up to 2.9% and shifts atoms by up to 0.05 Å, which is averaged out in the structure that is given.", "Without a U, the gap in r²SCAN of a compound with moments on an open d shell can be several times too narrow."]}, "run_times": {"this_property": ["HSE06 single point with band energies (18 atoms, 3×3×3 k-mesh, bands at 7 k-points, spin-polarised): 42 s on 16 vCPUs (Intel Xeon).", "r²SCAN single point with independent-particle optics (18 atoms, 108 k-points, 165 bands, k·p interpolation between the k-points, spin-polarised): 54 s on 16 vCPUs (AMD EPYC).", "r²SCAN single point with independent-particle optics (18 atoms, 108 k-points, 1 k-point for the optics, 33 empty bands, spin-polarised): 72 s on 16 vCPUs (Intel Xeon).", "Together these used 45 vCPU-minutes."]}}